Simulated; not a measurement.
{"formula": "LiBaAs", "space_group": "P-6m2", "property": "band gap", "method": {"name": "HSE06, without phonons or spin–orbit coupling, but for the values that name the coupling", "program": "dft", "known_error": "In our tests on 150 semiconductors to which it gave 1 to 4 eV, HSE06 missed the measured gap by 0.3 eV on average, and was up to about 1 eV too narrow in ionic ones."}, "notes": ["The remaining notes are on the crystal's structure and ground state.", "A real form can lie above another if it is made at high pressure or temperature. DFT can also misrank two forms, as r²SCAN puts rutile above anatase, and hcp Co above bcc."], "caution": "The crystal's structure or ground state is in some doubt; see the notes after the results.", "structure": {"cell": {"a": 4.506, "c": 4.571}, "sites": [["Li", "1a", 0, 0, 0], ["Ba", "1d", "1/3", "2/3", 0.5], ["As", "1e", "2/3", "1/3", 0]], "relaxed_in": "r²SCAN+rVV10", "starting_structure": "a calculated one from the Materials Project"}, "values": {"band_gap_eV": 1.22, "gap_type": "direct", "valence_top_at": "Γ", "conduction_bottom_at": "Γ", "least_direct_gap_eV": 1.22, "band_gap_with_spin_orbit_eV": 1.2}, "ground_state": {"method": "r²SCAN+rVV10", "program": "dft", "energy_above_hull_meV_per_atom": 44, "band_gap_eV": 0.95, "magnetic_order": "none"}, "notes_on_the_results": {"notes": ["The gap with spin–orbit coupling is HSE06's, less the 0.02 eV that the coupling takes from the gap in r²SCAN on this structure.", "The remaining notes are on the crystal's structure and ground state.", "The crystal lies 44 meV per atom above another structure of this formula, one built by analogy with a form of LiBaP, in space group P6_3/mmc."]}, "run_times": {"this_property": ["HSE06 single point with band energies (3 atoms, 6×6×6 k-mesh, bands at 1 k-point): 29 s on 16 vCPUs (Intel Xeon).", "r²SCAN single point, 2 runs (3 atoms): 7 s (5×5×5 k-mesh) and 7 s (8×8×8 k-mesh) on 4 vCPUs (AMD EPYC).", "r²SCAN single point with band energies, 2 runs (3 atoms, 7×7×7 k-mesh): 7 s (bands at 3 k-points) and 11 s (bands at 133 k-points) on 4 vCPUs (AMD EPYC).", "r²SCAN+SOC single point with band energies (3 atoms, 6×6×6 k-mesh, with a search for the band edges over many further k-points): 18 s on 4 vCPUs (AMD EPYC).", "Together these used 11 vCPU-minutes.", "Of these, the runs added for a study of the band edges with spin–orbit coupling (methods run: r²SCAN, r²SCAN+SOC) used 3.3 vCPU-minutes.", "A calculation may also rest on runs that weren't added for it."]}}